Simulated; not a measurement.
{"formula": "CsNa2TlF6", "space_group": "R3", "property": "refractive index and optical absorption", "method": {"name": "r²SCAN by independent particles, moved to HSE06's gap, without excitons, local fields, phonons or spin–orbit coupling", "program": "dft", "known_error": "In our tests on 54 crystals with direct gaps over 1.2 eV, it missed the refractive index measured below the gap by 3% on average, while Abbe numbers were about a quarter too high, and absorption near the edge was often only half the measured."}, "notes": ["If p, d or f levels of Tl form a band edge, spin–orbit coupling mixes them, which can brighten a weak or forbidden transition, though not one that parity forbids, and can shrink the spread between polarisations.", "The onsets rest on HSE06's gap, which is too narrow in such halides, and leave out excitons, which lower a real edge and so take back part of that error. In our tests on five, that gap lay from 1.5 eV under the measured edge of absorption to 0.3 above it.", "The remaining notes are on the crystal's structure and ground state.", "The gap of a halide in r²SCAN is typically 25 to 35% too narrow, by our tests."], "structure": {"cell": {"a": 6.004, "c": 16.288}, "sites": [["Cs", "3a", 0, 0, 0], ["Na", "3a", 0, 0, 0.2237], ["Na", "3a", 0, 0, 0.7388], ["Tl", "3a", 0, 0, 0.5384], ["F", "9b", 0.0097, 0.328, 0.4778], ["F", "9b", 0.1487, 0.7889, 0.297]], "relaxed_in": "r²SCAN", "starting_structure": "a calculated one from the Alexandria database"}, "values": {"refractive_index_at_long_wavelengths": 1.49, "electronic_permittivity": 2.23, "refractive_index_at_589_nm": 1.51, "refractive_index_at_589_nm_by_polarisation": {"across c": 1.51, "along c": 1.5}, "birefringence_at_long_wavelengths": 0.005, "birefringence_at_589_nm": 0.006, "abbe_number": 50, "onset_of_direct_absorption_at_1_per_μm_eV": 5.52, "onset_above_band_gap_eV": 0.2, "onset_of_direct_absorption_at_10_per_μm_eV": 6.11, "direct_absorption_at_589_nm_per_μm": 0, "efficiency_of_an_ideal_solar_cell_0.5_μm_thick_by_direct_absorption_percent": 0.0}, "ground_state": {"method": "r²SCAN", "program": "dft", "energy_above_hull_meV_per_atom": 51, "magnetic_order": "none"}, "notes_on_the_results": {"notes": ["Every transition is moved up by 1.32 eV, which makes the least direct gap 5.38 eV, as in HSE06. The band gap in HSE06 is 5.33 eV, and without phonons nothing is absorbed between the two.", "The transition across r²SCAN's least direct gap, at Γ, is weak: its Kane energy 2|p|²/m is 0.35 eV, as a mean over polarisations (0.52 across c and 0.00 along c). That is summed over the 2 transitions within about 0.03 eV of the lowest. The first transition at that point whose mean Kane energy is 1 eV or more lies 1.94 eV higher.", "Some polarisation reaches 1 per μm at 5.44 eV, and at 5.68 eV all of them do, a spread of 0.25 eV. By axis, it is first reached at 5.44 eV across c and 5.68 eV along c.", "Up to 12 eV, the mean ε₂, smoothed by 0.1 eV, has peaks of 1.6 at 6.9 eV, 2.8 at 8.0 eV and 1.1 at 10.4 eV."]}, "run_times": {"this_property": ["HSE06 single point with band energies (10 atoms, 3×3×3 k-mesh, bands at 4 k-points): 34 s on 16 vCPUs (Intel Xeon).", "r²SCAN single point with independent-particle optics (10 atoms, 100 k-points, 76 bands, k·p interpolation between the k-points): 20 s on 4 vCPUs (AMD EPYC).", "r²SCAN single point with independent-particle optics (10 atoms, 100 k-points, 1 k-point for the optics, 20 empty bands): 16 s on 4 vCPUs (Intel Xeon).", "Together these used 11 vCPU-minutes."]}}